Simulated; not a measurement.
{"material": "Ti₃Pt on Ge(111)", "family": "metallic compounds on silicon and germanium", "design": {"semiconductor": "Ge", "face": "(111)", "contact": "Ti3Pt"}, "name": "Ti₃Pt on Ge(111)", "semiconductor": "Ge", "semiconductor_face": "(111)", "contact": "Ti3Pt", "contact_structure": "relaxed from COD 1523943", "contact_space_group": "Pm-3n", "spin": "none, so any magnetic order is left out", "terminating_element": null, "segregated_element": null, "method": "Periodic cells of alternating semiconductor and contact, each with two interfaces and its own orientation of the contact, which takes the strain. The learned potential PET-MAD chose each cell's endings and arrangement. Our DFT code then relaxed all but the semiconductor's middle in r²SCAN (PAW, 480 eV). A barrier joins r²SCAN's Fermi level to the bulk's HSE06 band edges through the electrostatic potential in that middle, with spin–orbit coupling in the valence edge. It and the interface energy are means of the cell's two interfaces. The interface energy is against the bulk semiconductor and the strained contact, whose strain energy is the learned potential's, at the chemical potentials given, which are in the middle of any range that is left free, and against the pure element for any added atoms. That with no reservoir has each cell at the potentials that favour it least, of those that the two crystals allow. A relaxation has settled once its forces are under 0.12 eV/Å and the next step promises under 0.03 eV, or once they are under 0.35 eV/Å and two steps have gained under 0.03 eV.", "check_against_measurements": {"summary": "This method failed its comparison with measurements on such contacts. Against published barriers of 12 compound contacts on Si and Ge, half of them sputtered nitrides and most with one reading, it was 0.30 eV off (root mean square). The difference between two contacts was 0.36 eV off, which is worse than the 0.26 eV of predicting none, and had the right sign in only 7 of 18 pairs that differ by 0.2 eV or more. Three of the nitrides, including the worst miss, had an amorphous layer at the interface, which the calculation lacks, but it fails without them too. SiGe and interface energies are unchecked. So these values are this method's, and aren't known to be a real contact's.", "properties": {}}, "known_limit": "In the comparison with measurements, six of the seven contacts on Ge whose electron barriers were calculated under 0.35 eV measure 0.49 to 0.60 eV. So a low calculated electron barrier on Ge, or a high one for holes, is probably not a real contact's.", "notes": ["with one cell, the barrier is that of the arrangement found, and another search could give a different one", "every interface is clean and at 0 K; the search lets the outer 3 to 4 Å of each crystal mix, which for a reactive metal can take up most or all of the contact, as that may be only 11 Å thick", "the search is short and can miss the lowest arrangement, and the barriers have no image lowering or band bending", "the k-mesh is shifted to leave out the zone's centre, so states at a band's very edge aren't sampled; a negative barrier means that the Fermi level lies in the band, and its size is rough", "VASP supplied the band edges' small steps from the k-mesh to the true extrema, and the spin–orbit shift"], "caution": "Some of these results are doubtful; see the notes after them.", "electron_barrier_eV": 0.03, "hole_barrier_eV": 0.62, "hse06_band_gap_eV": 0.65, "interface_energy_J_per_m2": 0.29, "interface_energy_with_no_reservoir_J_per_m2": 0.29, "values_are": "means over the cells", "cells_without_a_result": 0, "barrier_standard_error_eV": 0.14, "barrier_standard_error_is": "from the 0.14 eV by which such a contact's cells usually scatter", "chemical_potentials_against_the_elements_eV": {"Ge": 0.0, "Ti": -0.47, "Pt": -1.4}, "cells": [{"contact_face": "(111)", "contact_strains_percent": [-2.1, -2.1], "area_angstrom2": 41.8, "formula": "Ge43Pt9Ti27", "electron_barrier_eV": 0.03, "hole_barrier_eV": 0.62, "interface_energy_J_per_m2": 0.29, "depth_of_the_deepest_atom_whose_bonding_differs_from_the_bulks_angstrom": 4.1, "k_mesh": [4, 4, 1], "largest_force_eV_per_angstrom": 0.108, "relaxation_settled": true, "thickest_mixed_layer_angstrom": 1.3, "contact_atoms": 36, "contact_atoms_over_3.6_angstrom_from_the_semiconductors": 17, "structure_from_the_learned_potential": {"lattice_angstrom": [[0.0, 6.951, 0.0], [-6.02, -3.476, 0.0], [1.977, 1.149, 36.377]], "species": ["Pt", "Ti", "Ti", "Ti", "Pt", "Ti", "Ti", "Ti", "Pt", "Ge", "Ge", "Ge", "Ge", "Ti", "Ge", "Ge", "Ge", "Ge", "Ge", "Ge", "Ge", "Ge", "Ge", "Ge", "Ge", "Ge", "Ge", "Ge", "Ge", "Ge", "Ge", "Ge", "Ge", "Ge", "Ge", "Ge", "Ge", "Ge", "Ge", "Ge", "Ge", "Ge", "Ge", "Ge", "Ge", "Ge", "Ge", "Ge", "Ge", "Ge", "Ti", "Ti", "Ge", "Ge", "Ge", "Pt", "Ti", "Ti", "Ti", "Pt", "Ti", "Ti", "Ti", "Pt", "Ti", "Ti", "Ti", "Pt", "Ti", "Ti", "Ti", "Pt", "Ti", "Ti", "Ti", "Pt", "Ti", "Ti", "Ti"], "cartesian_positions_angstrom": [[-6.005, 1.16, -15.173], [-3.538, 0.294, -14.539], [-0.466, 0.255, -14.541], [-1.972, 2.929, -14.54], [-3.999, 4.636, -14.056], [-1.551, 5.421, -12.812], [-5.906, -0.593, -12.812], [-4.541, 2.121, -12.806], [-1.994, 1.155, -12.488], [-4.005, 4.635, -11.627], [-2.005, 3.263, -11.189], [-0.169, 0.108, -11.178], [-3.815, 0.099, -11.184], [-6.012, 1.154, -10.408], [-2.006, 3.438, -8.678], [-0.015, 0.027, -8.674], [-3.965, 0.008, -8.676], [-4.003, 4.634, -7.823], [-1.996, 1.159, -7.773], [-6.009, 1.157, -7.755], [-2.007, 1.158, -5.325], [-4.013, -2.317, -5.325], [0.0, 4.634, -5.325], [0.0, 2.317, -4.506], [-2.007, 5.793, -4.506], [-4.013, 2.317, -4.506], [0.0, 2.317, -2.048], [-2.007, -1.158, -2.048], [-4.013, 2.317, -2.048], [-4.013, 0.0, -1.229], [0.0, 6.951, -1.229], [-2.007, 3.476, -1.229], [-4.013, 0.0, 1.229], [0.0, 0.0, 1.229], [-2.007, 3.476, 1.229], [-2.007, 1.158, 2.048], [-4.013, 4.634, 2.048], [0.0, 4.634, 2.048], [-2.007, 1.158, 4.506], [-4.013, -2.317, 4.506], [0.0, 4.634, 4.506], [0.0, 2.317, 5.325], [-2.007, 5.793, 5.325], [-4.013, 2.317, 5.325], [-6.029, -1.155, 7.753], [-2.014, -1.154, 7.77], [-4.021, 2.319, 7.812], [-5.97, 3.477, 8.75], [-4.053, 0.051, 8.747], [-2.044, 3.427, 8.745], [-2.015, 5.791, 10.372], [-6.022, -1.16, 10.418], [-5.952, 3.29, 11.349], [-3.898, 0.156, 11.352], [-2.209, 3.497, 11.342], [-4.02, 2.317, 12.507], [-1.546, 1.298, 12.729], [-4.371, -1.986, 12.731], [-0.119, 4.156, 12.731], [-2.015, 5.794, 13.797], [-2.458, 3.171, 14.465], [-4.066, 0.53, 14.461], [-5.547, 3.245, 14.464], [-0.009, 2.313, 15.047], [-0.492, 4.9, 15.899], [-3.547, 4.914, 15.903], [-2.011, 0.599, 15.903], [-4.024, 2.313, 16.63], [-1.524, 3.184, 17.375], [-0.01, 0.565, 17.378], [-4.522, -0.29, 17.379], [-2.017, 5.788, 18.126], [-2.51, 1.433, 18.854], [-5.544, 1.438, 18.858], [-4.022, 4.06, 18.86], [-0.013, 2.31, 19.629], [-3.572, -0.258, 20.326], [-2.03, 3.986, 20.328], [-0.462, 6.676, 20.331]]}, "structure_relaxed_in_r2scan": {"lattice_angstrom": [[0.0, 6.951, 0.0], [-6.02, -3.476, 0.0], [2.012, 1.161, 36.294]], "species": ["Pt", "Ti", "Ti", "Ti", "Pt", "Ti", "Ti", "Ti", "Pt", "Ge", "Ge", "Ge", "Ge", "Ti", "Ge", "Ge", "Ge", "Ge", "Ge", "Ge", "Ge", "Ge", "Ge", "Ge", "Ge", "Ge", "Ge", "Ge", "Ge", "Ge", "Ge", "Ge", "Ge", "Ge", "Ge", "Ge", "Ge", "Ge", "Ge", "Ge", "Ge", "Ge", "Ge", "Ge", "Ge", "Ge", "Ge", "Ge", "Ge", "Ge", "Ti", "Ti", "Ge", "Ge", "Ge", "Pt", "Ti", "Ti", "Ti", "Pt", "Ti", "Ti", "Ti", "Pt", "Ti", "Ti", "Ti", "Pt", "Ti", "Ti", "Ti", "Pt", "Ti", "Ti", "Ti", "Pt", "Ti", "Ti", "Ti"], "cartesian_positions_angstrom": [[-6.035, 1.16, -15.116], [-3.574, 0.312, -14.53], [-0.485, 0.256, -14.526], [-1.978, 2.94, -14.511], [-4.023, 4.637, -14.076], [-1.601, 5.446, -12.757], [-5.923, -0.624, -12.777], [-4.499, 2.111, -12.785], [-1.984, 1.151, -12.478], [-3.992, 4.62, -11.653], [-1.988, 3.262, -11.141], [-0.147, 0.111, -11.145], [-3.814, 0.072, -11.175], [-5.985, 1.148, -10.386], [-2.02, 3.44, -8.66], [-0.014, 0.047, -8.662], [-3.959, -0.003, -8.678], [-3.998, 4.632, -7.815], [-1.998, 1.155, -7.773], [-5.999, 1.154, -7.76], [-2.007, 1.158, -5.325], [-4.013, -2.317, -5.325], [0.0, 4.634, -5.325], [0.0, 2.317, -4.506], [-2.007, 5.793, -4.506], [-4.013, 2.317, -4.506], [0.0, 2.317, -2.048], [-2.007, -1.158, -2.048], [-4.013, 2.317, -2.048], [-4.013, 0.0, -1.229], [0.0, 6.951, -1.229], [-2.007, 3.476, -1.229], [-4.013, 0.0, 1.229], [0.0, 0.0, 1.229], [-2.007, 3.476, 1.229], [-2.007, 1.158, 2.048], [-4.013, 4.634, 2.048], [0.0, 4.634, 2.048], [-2.007, 1.158, 4.506], [-4.013, -2.317, 4.506], [0.0, 4.634, 4.506], [0.0, 2.317, 5.325], [-2.007, 5.793, 5.325], [-4.013, 2.317, 5.325], [-6.04, -1.152, 7.741], [-2.031, -1.161, 7.756], [-4.018, 2.312, 7.833], [-5.992, 3.476, 8.755], [-4.043, 0.023, 8.762], [-2.036, 3.437, 8.79], [-2.046, 5.794, 10.361], [-6.034, -1.092, 10.384], [-6.007, 3.328, 11.342], [-3.858, 0.106, 11.48], [-2.179, 3.595, 11.504], [-4.056, 2.336, 12.472], [-1.584, 1.32, 12.76], [-4.444, -2.019, 12.805], [-0.061, 4.115, 12.835], [-2.029, 5.765, 13.728], [-2.426, 3.144, 14.443], [-4.054, 0.527, 14.445], [-5.567, 3.231, 14.434], [-0.003, 2.302, 15.077], [-0.468, 4.926, 15.853], [-3.521, 4.872, 15.866], [-2.038, 0.59, 15.834], [-4.022, 2.305, 16.632], [-1.512, 3.185, 17.358], [-0.02, 0.575, 17.358], [-4.526, -0.303, 17.339], [-2.017, 5.785, 18.06], [-2.525, 1.413, 18.824], [-5.543, 1.459, 18.834], [-4.012, 4.049, 18.829], [-0.009, 2.325, 19.568], [-3.574, -0.252, 20.277], [-2.012, 4.001, 20.292], [-0.47, 6.697, 20.287]]}}], "notes_on_the_results": {"notes": ["at electron barriers under 0.28 eV the Fermi level is inside r²SCAN's own conduction band, whose electrons may hold the barrier up"]}, "run_times": ["structure search with the learned potential PET-MAD, 2 runs (79 to 151 atoms): 529 to 864 s each on 16 vCPUs (AMD EPYC).", "r²SCAN relaxation in our DFT code (79 atoms): 110 s on 16 vCPUs (Intel Xeon).", "r²SCAN single point in our DFT code (79 atoms): 157 s on 16 vCPUs (AMD EPYC)."]}